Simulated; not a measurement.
{"formula": "TaSeS", "space_group": "R3m", "property": "electric field gradients and quadrupole couplings", "method": {"name": "r²SCAN+rVV10", "program": "dft", "known_error": "In our tests on 74 crystals, none a known magnet or with a U, 83 quadrupole couplings lay typically 10% from the measured ones, but small ones can be far off, and in four salts with nearly degenerate d orbitals Fe's Mössbauer splittings were mostly 1.6 to 3 times too large."}, "notes": ["The gradients are for atoms at rest. Vzz is the tensor's principal value of largest size. A coupling is the size of eQVzz/h, for the isotope's tabulated quadrupole moment Q (Stone, IAEA, INDC(NDS)-0833, 2021).", "Spin–orbit coupling is left out, which can move the gradients at and beside Ta. In our tests it moved some heavy elements' by next to nothing, and Bi's in Bi₂Se₃ by over half.", "The gradients are those of the magnetic state, whose order, uneven filling of the orbitals or slight distortion can give a site a gradient or an asymmetry that the structure's symmetry forbids. Where it makes a site's atoms differ, the largest is given. An NQR line leaves out the hyperfine field of that order, which would split it.", "The remaining notes are on the crystal's structure and ground state.", "The magnetic orders were compared without spin–orbit coupling, which is strong on Ta, and can change which is lowest."], "caution": "Some of these results are doubtful; see the notes after them.", "structure": {"cell": {"a": 3.39, "c": 18.886}, "sites": [["Ta", "3a", 0, 0, 0], ["Se", "3a", 0, 0, 0.424], ["S", "3a", 0, 0, 0.2538]], "relaxed_in": "r²SCAN+rVV10", "starting_structure": "a calculated one from the Alexandria database"}, "values": {"sites": {"Ta": {"Vzz_1e21_V_per_m2": -15.5, "asymmetry": 0.0, "isotope": "181Ta", "quadrupole_coupling_size_MHz": 1190, "highest_NQR_line_MHz": 255}, "Se": {"Vzz_1e21_V_per_m2": -7.15, "asymmetry": 0.0}, "S": {"Vzz_1e21_V_per_m2": -2.72, "asymmetry": 0.0, "Vzz_axis": "along c", "isotope": "33S", "quadrupole_coupling_size_MHz": 4.56, "highest_NQR_line_MHz": 2.28}}}, "ground_state": {"method": "r²SCAN+rVV10", "program": "dft", "energy_above_hull_meV_per_atom": 4, "magnetic_order": "ferromagnetic", "kind_of_order_is_decided_in_this_method": false}, "notes_on_the_results": {"notes": ["By Löwdin's projections, S's p orbital along the axis of Vzz holds 1.54 electrons, and the two across it 1.46 each on average. These counts move charge from anions to cations, so they compare only between sites with like neighbours, and to about 0.03 electron. In our tests an imbalance of under 0.2 electron followed the gradient poorly.", "At Ta and Se, a coarser mesh of k-points may change the gradient by up to a quarter, or by 0.04 × 10²¹ V/m² where it is small.", "The remaining notes are on the crystal's structure and ground state.", "The magnetic order is undecided, since the lowest states are too close to rank with confidence. DFT often gives a metal weak moments that the real one lacks, so this one's may not be real."]}, "run_times": {"this_property": ["r²SCAN+rVV10 single point with electric field gradients, 2 runs (3 atoms, spin-polarised): 46 s (6,912 k-points) and 1.8 min (17,150 k-points) on 16 vCPUs (AMD EPYC).", "r²SCAN+rVV10 single point (3 atoms, 4,000 k-points, spin-polarised): 38 s on 16 vCPUs (AMD EPYC).", "Together these used 50 vCPU-minutes."]}}